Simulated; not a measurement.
{"formula": "Y5Sn13", "space_group": "Immm", "property": "Bader charges", "method": {"name": "r²SCAN, with Bader's analysis of the density", "program": "our DFT code", "known_error": "In our tests on over 100 crystals, our DFT code's and VASP's mean charges of an element differed by 0.01 e in the median, and by about 0.3 e at most, in perchlorates, where our DFT code's match a calculation with all the electrons."}, "notes": ["Sites are numbered by element in the order of the structure's list, and are given only where an element's atoms differ by 0.05 e or more.", "A Bader charge is not an oxidation state: in a salt it's usually smaller, and in an alloy it also counts how the atoms share the space.", "Our own script averages the atoms' charges, and gives any maximum of the density on a bond between two like atoms of a non-metal or metalloid to those atoms.", "Electrons between the atoms, as in an electride, count as an atom's unless the density has a maximum there.", "The values leave out spin–orbit coupling.", "The remaining notes are on the crystal's structure and ground state.", "r²SCAN puts grey tin, the reference for Sn, about 0.1 eV per atom too far below white tin, the metal (against the real difference in Mehl et al., arXiv:2010.07168). So a metal's formation energy can be about 0.1 eV too high for each Sn atom, as our fit to measured intermetallics also finds, with a wide scatter. That changes its energy above the hull only where elemental Sn is a competing phase."], "values": {"mean_charges_e": {"Y": 1.54, "Sn": -0.59}, "charges_of_unlike_sites_e": {"Y1": 1.48, "Y2": 1.55, "Y3": 1.55, "Sn1": -0.58, "Sn2": -1.0, "Sn3": -0.3, "Sn4": -0.28, "Sn5": -0.5, "Sn6": -0.99, "Sn7": -0.49}, "mean_basin_volumes_Å3": {"Y": 17.2, "Sn": 29.9}}, "structure": {"cell": {"a": 4.375, "b": 4.42, "c": 49.05}, "sites": [["Y", "2a", 0, 0, 0], ["Y", "4i", 0, 0, 0.3974], ["Y", "4j", 0.5, 0, 0.3279], ["Sn", "2c", 0.5, 0.5, 0], ["Sn", "4i", 0, 0, 0.1164], ["Sn", "4i", 0, 0, 0.2204], ["Sn", "4i", 0, 0, 0.2792], ["Sn", "4j", 0.5, 0, 0.0526], ["Sn", "4j", 0.5, 0, 0.1569], ["Sn", "4j", 0.5, 0, 0.4477]], "relaxed_in": "r²SCAN", "starting_structure": "a guess, made by putting other elements into another crystal's structure, and relaxing or resizing it with learned potentials"}, "ground_state": {"method": "r²SCAN", "program": "our DFT code", "energy_above_hull_meV_per_atom": 12, "magnetic_order": "none"}, "run_times": {"this_property": ["Our DFT code, r²SCAN single point with Bader charges (18 atoms, 240 k-points): 27 s on 16 vCPUs (AMD EPYC)."]}}